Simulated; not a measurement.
{"formula": "Zr4SbAs2P", "space_group": "P-6m2", "property": "electric field gradients and quadrupole couplings", "method": {"name": "r²SCAN", "program": "dft", "known_error": "In our tests on 74 crystals, 83 quadrupole couplings of various elements lay typically 10% from the measured ones, and within 25% four times in five, though small ones can be far off."}, "notes": ["The gradients are for atoms at rest. Vzz is the tensor's principal value of largest size. A coupling is the size of eQVzz/h, for the isotope's tabulated quadrupole moment Q (Stone, IAEA, INDC(NDS)-0833, 2021). A site's number counts its element's sites in the structure's order.", "Spin–orbit coupling is left out, which can move the gradients at and beside Sb. In our tests it moved some heavy elements' by next to nothing, and Bi's in Bi₂Se₃ by over half.", "At Zr1, Zr2, Sb and P, a coarser mesh of k-points may change the gradient by up to a quarter, or by 0.04 × 10²¹ V/m² where it is small."], "structure": {"cell": {"a": 3.844, "c": 13.14}, "sites": [["Zr", "2g", 0, 0, 0.3755], ["Zr", "2h", "1/3", "2/3", 0.1479], ["Sb", "1a", 0, 0, 0], ["As", "2i", "2/3", "1/3", 0.2603], ["P", "1d", "1/3", "2/3", 0.5]], "relaxed_in": "r²SCAN", "starting_structure": "a calculated one from the Open Quantum Materials Database"}, "values": {"sites": {"Zr1": {"Vzz_1e21_V_per_m2": -3.73, "asymmetry": 0.0, "isotope": "91Zr", "quadrupole_coupling_size_MHz": 15.9, "highest_NQR_line_MHz": 4.76}, "Zr2": {"Vzz_1e21_V_per_m2": -1.58, "asymmetry": 0.0, "isotope": "91Zr", "quadrupole_coupling_size_MHz": 6.74, "highest_NQR_line_MHz": 2.02}, "Sb": {"Vzz_1e21_V_per_m2": -3.1, "asymmetry": 0.0, "isotope": "121Sb", "quadrupole_coupling_size_MHz": 40.7, "highest_NQR_line_MHz": 12.2}, "As": {"Vzz_1e21_V_per_m2": 2.09, "asymmetry": 0.0, "Vzz_axis": "along c", "isotope": "75As", "quadrupole_coupling_size_MHz": 15.7, "highest_NQR_line_MHz": 7.85}, "P": {"Vzz_1e21_V_per_m2": -0.8, "asymmetry": 0.0}}}, "ground_state": {"method": "r²SCAN", "program": "dft", "energy_above_hull_meV_per_atom": 69, "magnetic_order": "none"}, "notes_on_the_results": {"notes": ["By Löwdin's projections, As's p orbital along the axis of Vzz holds 1.29 electrons, and the two across it 1.30 each on average. These counts move charge from anions to cations, so they compare only between sites with like neighbours, and to about 0.03 electron. In our tests an imbalance of under 0.2 electron followed the gradient poorly."]}, "run_times": {"this_property": ["r²SCAN single point with electric field gradients (8 atoms, 3,087 k-points): 14 s on 16 vCPUs (Intel Xeon).", "r²SCAN single point with electric field gradients (8 atoms, 1,445 k-points): 21 s on 4 vCPUs (AMD EPYC).", "r²SCAN single point (8 atoms, 676 k-points): 31 s on 4 vCPUs (Intel Xeon).", "Together these used 7.2 vCPU-minutes."]}}